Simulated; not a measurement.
{"formula": "NiV2O6", "space_group": "Pbcn", "property": "lattice thermal conductivity", "of": {"temperature_K": 300}, "method": {"name": "the phonons' Boltzmann equation with three-phonon, four-phonon and isotope scattering but none by spins, and wave-like tunnelling between branches, on forces from r²SCAN+U", "program": "The DFT code, phono3py 4.13 and FourPhonon 1.3, with our own scripts for the force constants", "known_error": "In our test of r²SCAN near 300 K on 44 crystals that are bonded in three dimensions, it lay typically 13% above single crystals' measured values and 50% above polycrystals', and one in ten was off by a factor of 2. None of those was a metal or a magnet, or held hydrogen."}, "notes": ["The crystal is taken as perfectly ordered, and any mixing of its elements on one kind of site, as in a solid solution, would usually lower the conductivity, and greatly if their masses differ widely.", "The conductivity is a mean over directions, for the perfect lattice as it is at 0 K, whether or not that survives to this temperature.", "The force constants were fitted to the forces in 40 randomly displaced supercells, with Born charges found by perturbation theory with PBEsol+U, on the crystal as relaxed in that, with a U of 6.2 eV on Ni and 2.4 eV on V.", "The forces are those of the ferromagnetic state that was calculated, at 0 K. Heat that the spins carry is left out, and so is their scattering of phonons. That scattering would lower the lattice's part, above all where the spins are disordered. In our test at 300 K, MnF₂, MnO and MnTe, and NiO and Fe₂O₃ with a U, came out at 0.7 to 1.4 times their measured conductivities, but Cr₂O₃ at 3.4 times.", "The strongest bonds set the cubic forces' share, which says little of a loosely held atom.", "The carriers' medians are weighted by the heat that each mode carries, and that of the free path needn't be the product of the other two. These medians follow whichever modes still carry the heat, so more scattering can raise them.", "Branches are counted from the lowest at each wavevector.", "The phonons' mesh has 147 wavevectors, and a listed mode's share of the heat is that of all its equivalent wavevectors together. The modes nearest Γ also stand for the longer waves that the mesh misses, so their shares, and those of the lowest frequencies, depend on the mesh.", "Tunnelling between branches is in the conductivity, and is left out of the shares of the heat and of the medians.", "The grains' walls are taken to scatter every phonon. The values by axis within one grain have the bulk crystal's tunnelling.", "An element's sites are numbered in the order in which the structure lists them.", "The heat capacity and the diffusivity too are the vibrations' alone.", "Wavevectors q are in the reciprocal axes of the conventional cell.", "The remaining notes are on the crystal's structure and ground state.", "In our tests on oxides of divalent Mn or Ni, the gap in r²SCAN with a U was mostly too narrow, by up to 1.8 eV.", "r²SCAN+U can choose the wrong magnetic order, or give one to a crystal that really has none."], "caution": "The crystal's structure or ground state is in some doubt; see the notes after the results.", "structure": {"cell": {"a": 13.381, "b": 5.531, "c": 4.788}, "sites": [["Ni", "4c", 0, 0.1622, 0.25], ["V", "8d", 0.1618, 0.319, 0.7441], ["O", "8d", 0.0829, 0.1254, 0.9004], ["O", "8d", 0.0966, 0.3944, 0.4389], ["O", "8d", 0.2463, 0.367, 0.0913]], "relaxed_in": "r²SCAN+U (U = 2.4 eV on Ni and 1 eV on V)", "starting_structure": "a calculated one from the Materials Cloud three-dimensional crystals database, as copied in the data set Massive Atomic Diversity"}, "values": {"conductivity_W_per_m_K": 6.1, "conductivity_by_axis_W_per_m_K": {"a": 5.6, "b": 4.9, "c": 7.7}, "isotopically_pure_conductivity_W_per_m_K": 6.1, "conductivity_in_100_nm_grains_W_per_m_K": 4.5, "conductivity_by_axis_within_one_100_nm_grain_W_per_m_K": {"a": 3.7, "b": 3.7, "c": 6.0}, "frequency_below_which_heat_is_carried_in_100_nm_grains_cm-1": {"50%": 98, "90%": 259}, "percent_of_heat_by_the_lowest_three_branches_in_100_nm_grains": 48, "lattice_thermal_diffusivity_mm2_per_s": 2.0, "isochoric_heat_capacity_MJ_per_m3_K": 3.04, "heat_carriers": {"median_free_path_nm": 28, "median_speed_km_per_s": 3.7, "median_lifetime_ps": 6.2, "percent_of_heat_capacity_that_carries_half_the_heat": 0.66}, "frequency_below_which_heat_is_carried_cm-1": {"50%": 81, "90%": 215}, "percent_of_heat_by_frequency_cm-1": {"0 to 50": 17, "50 to 100": 46, "100 to 150": 17, "150 to 200": 8, "200 to 250": 4, "250 to 300": 2, "300 to 350": 2, "over 350": 3}, "percent_of_heat_by_branch": {"1": 23, "2": 20, "3": 13, "4": 14, "5": 6, "6": 2, "7 to 108": 23}, "modes_that_carry_the_most_heat": [{"branch": 4, "at": "q = (1/3, 0, 0)", "equivalent_wavevectors": 2, "frequency_cm-1": 61, "speed_km_per_s": 7.2, "lifetime_ps": 22, "percent_of_heat": 6.0}, {"branch": 1, "at": "q = (1/3, 1/7, 0)", "equivalent_wavevectors": 4, "frequency_cm-1": 46, "speed_km_per_s": 3.7, "lifetime_ps": 41, "percent_of_heat": 5.2}, {"branch": 1, "at": "q = (1/3, 0, 1/7)", "equivalent_wavevectors": 4, "frequency_cm-1": 50, "speed_km_per_s": 3.9, "lifetime_ps": 26, "percent_of_heat": 4.0}, {"branch": 3, "at": "q = (0, 0, 1/7)", "equivalent_wavevectors": 2, "frequency_cm-1": 77, "speed_km_per_s": 7.7, "lifetime_ps": 8.6, "percent_of_heat": 3.2}, {"branch": 3, "at": "q = (0, 1/7, 0)", "equivalent_wavevectors": 2, "frequency_cm-1": 62, "speed_km_per_s": 7.0, "lifetime_ps": 12, "percent_of_heat": 3.1}, {"branch": 2, "at": "q = (1/3, 0, 0)", "equivalent_wavevectors": 2, "frequency_cm-1": 40, "speed_km_per_s": 4.8, "lifetime_ps": 24, "percent_of_heat": 2.9}, {"branch": 1, "at": "q = (0, 0, 1/7)", "equivalent_wavevectors": 2, "frequency_cm-1": 43, "speed_km_per_s": 4.4, "lifetime_ps": 23, "percent_of_heat": 2.9}, {"branch": 5, "at": "q = (1/3, 0, 1/7)", "equivalent_wavevectors": 4, "frequency_cm-1": 102, "speed_km_per_s": 7.5, "lifetime_ps": 5.0, "percent_of_heat": 2.8}], "heat_capacity_weighted_anharmonic_linewidth_percent_of_frequency": 2.0, "cubic_forces_at_classical_thermal_displacements_percent_of_harmonic": 14, "four_phonon_percent_of_heat_carrying_phonons_scattering": 5, "tunnelling_percent_of_conductivity": 12}, "ground_state": {"method": "r²SCAN+U", "program": "dft", "energy_above_hull_meV_per_atom": 7, "magnetic_order": "ferromagnetic", "kind_of_order_is_decided_in_this_method": false}, "notes_on_the_results": {"notes": ["The conductivity would be 4% higher without four-phonon scattering, and unchanged in the relaxation-time approximation.", "Our own correction for the longest sound waves, which phono3py's mesh samples poorly, gives 16% of the conductivity.", "Tunnelling isn't calculated again for the mean values without four-phonon scattering, with one isotope of each element and in grains, but is held at 0.74 W/(m K).", "By the fitted force constants, the lowest optical mode at Γ is 75 cm⁻¹, moving the atoms mostly along b, with 37% of its kinetic energy on Ni, 32% on O (18% on O1 and 12% on O2) and 31% on V; and the lowest mode of the waves that double the cell, at q = (1/2, 0, 0), is 42 cm⁻¹, moving the atoms mostly along b, with 40% of its kinetic energy on V, 36% on O (13% on O1 and 12% on O2) and 24% on Ni.", "A separate calculation of its harmonic spectrum, by frozen waves, found no imaginary mode at its own wavevectors.", "The remaining notes are on the crystal's structure and ground state.", "Another structure of this formula, a measured one (COD 2002496) in space group P-1, lies 7 meV per atom below the crystal.", "The magnetic order is undecided, since the lowest states are too close to rank with confidence."]}, "run_times": {"this_property": ["Drawing of randomly displaced supercells: 4 s on 4 vCPUs (AMD EPYC).", "r²SCAN+U single point, 44 runs (spin-polarised): from 32 s (108 atoms, 3 k-points) to 4.5 min (180 atoms, 2×2×2 k-mesh) on 16 vCPUs (AMD EPYC), summing to 55 min.", "PBEsol+U single point (36 atoms, 24 k-points, spin-polarised): 56 s on 4 vCPUs (AMD EPYC).", "PBEsol+U single point (36 atoms, 120 k-points, spin-polarised): 27 s on 16 vCPUs (AMD EPYC).", "PBEsol+U relaxation (36 atoms, 24 k-points, spin-polarised, 7 steps): 25 s on 16 vCPUs (AMD EPYC).", "PBEsol+U single point with band energies, 3 runs (36 atoms, 120 k-points, spin-polarised): from 42 s (bands at 53 k-points) to 49 s (bands at 78 k-points) on 16 vCPUs (AMD EPYC), summing to 2.2 min.", "PBEsol+U DFPT permittivity and Born charges with their ground state (36 atoms, 48 k-points, 192-point k-mesh for the field's response in a reduced basis, spin-polarised): 16 min on 16 vCPUs (AMD EPYC).", "phono3py and FourPhonon, phonon Boltzmann transport with three-phonon scattering and randomly sampled four-phonon processes, after a fit of force constants to given forces (36 atoms, 147 three-phonon q-points): 7.8 min on 16 vCPUs (Intel Xeon).", "Together these used 22 vCPU-hours."]}}